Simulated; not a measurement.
{"step": "RuO(CH2CHCHCH2)* → Ru(CH2CHCHCH2)* + O*", "covered_by": "O*, 12 in the cell, or 8.9 a nm²", "face": "Ru(10-15)", "about": "Part of a network of reactions for the thermal atomic layer deposition of Ru on itself. The slab was cut from the crystal at rev-vdW-DF2's lattice (a = 2.711, c = 4.276 Å), and is 7.2 Å thick, with its lowest 50% of atoms held. It has narrow (0001) terraces, between steps of both close-packed sorts. In rev-vdW-DF2's tests of this slab with Cl, CO and an adatom, a finer k-mesh than the energies' moved an energy of adsorption by up to 0.01 eV (0.6%), a wider cell (where the site was the same) by 0.01 eV (0.6%), and more held layers by 0.13 eV (7.0%), where the percentages are of those energies' mean size.", "method": "Plane-wave PAW DFT in our DFT code. rev-vdW-DF2 made the structures and vibrations, from starts that learned potentials proposed, and r²SCAN+rVV10, optB88-vdW and RPBE are single points on those structures. optB88-vdW is close kin to rev-vdW-DF2, so their agreement shows little. RPBE has no dispersion, so it binds large fragments too weakly, to the slab and to each other. A star marks what is adsorbed. Energies are electronic, with no zero-point energy unless they say so. PET-MAD ran with D3 dispersion. The slab is Ru80, with its lowest 40 atoms held, in a cell of 1.35 nm² by 25 Å, with a dipole correction. Its k-mesh is 2×2 shifted for structures and 3×3 for energies, which are extrapolated from a Gaussian smearing of 0.2 eV. Each energy had a search for lower electronic states. rev-vdW-DF2's also tested for a magnet, and the other methods have spin only where it found one. In a bond or a structure the slab's atoms are marked (s) and the layer's (l), and z is from the slab's highest atom under the layer alone. Atoms count as bonded within 1.22 times the sum of their covalent radii plus 0.1 Å, and hollows of different stacking aren't told apart. Wavenumbers are with the slab held still, so by the reduced mass the stretch of a bond to one of its atoms is too low, by up to about half where that atom is much the lighter. The layer is held still too, so the stretch of a heavy atom's bond to one of its light atoms can be several times too low. The layer's copies are spectators, and whatever the equation names is added to them. Every structure has that same count, which stay whole on the slab but are arranged anew, and its energy is taken against the layer alone, as its own search arranged it, which needn't be the lowest way. What is added can squeeze the spectators into the rest of a small cell, which can cost more than on a wide face at this coverage. Only a metal atom that is added, bare or in a complex, may bond to spectators, and not if one of its ligands is their like. Any other bond to one counts as another species, and so as another step. Whether such a layer would form, or last at a process's temperature, isn't tested here. Each reactant and product is at its lowest found, in a cell of its own with the whole layer.", "the_layer_alone_in_rev-vdW-DF2": {"copies_by_their_bonds": {"O to 3 Ru": 8, "O to 2 Ru": 4}}, "search": "The learned potential PET-MAD began 36 scans and 80 guesses with the bonds half made, tried tops in 112 further arrangements of the spectators, and refined the lowest. A further search put DFT's top on the clean face among the spectators. DFT tried only the lowest few paths, and a lower one may exist. Moves between sites, of the spectators too, are taken to be faster than the step.", "known_errors": ["Against 15 barriers of small molecules on Ru, Rh, Ir and NiAl, derived from measurements (three are those of functionals that match molecular beams, one of them RPBE), the mean absolute error was 0.41 eV (46% of the mean size) in rev-vdW-DF2, 0.50 (55%) in r²SCAN+rVV10, 0.35 (39%) in optB88-vdW and 0.16 (18%) in RPBE. On average rev-vdW-DF2 put the 7 from the gas 0.56 eV (77%) too low, the 5 splittings on the surface 0.29 eV (31%) too low and the 3 recombinations 0.28 eV (22%) too high. In rev-vdW-DF2, 29 differences between them of over 0.2 eV (0.87 on average) were 58% off, and 86% had the right sign. So rev-vdW-DF2 missed our pass mark (0.2 eV and 25%, with differences under 50% off and 85% right in sign). RPBE met it. Trends between faces are barely tested. No measured case had a halogen, a precursor or a large ligand, or was on Mo or a silicide.", "In all 26 whole reactions that were checked against tabulated enthalpies (of metal halides, carbonyls and RuO₄), all four methods put the way from the gaseous precursor to the film too far uphill, by a mean 1.6 to 1.9 eV a molecule (47% to 57% of the mean size). Their spread doesn't show this error, and how it's shared among the steps is unknown.", "That check is of clean faces. Among spectators only two values were checked, water's binding among O on Ru and CO's barrier to burning among O on Rh (with 0.44 of a layer, against the measured 0.5), and the mean absolute error was 0.18 eV (20% of the mean size) in rev-vdW-DF2, 0.33 (37%) in r²SCAN+rVV10, 0.18 (21%) in optB88-vdW and 0.27 (30%) in RPBE. These are too few for a pass.", "A lower arrangement may exist. A fragment that is no step's reactant has seldom had such a start.", "Of 161 random states and tops on covered faces, a search twice as long from another seed found one lower by over 0.1 eV for 29 (18%), by 1.12 eV at most, and only a higher one for 25. It found one for 1 of the 2 that had none.", "In 14 random cases with no spin in the narrower cells, VASP's r²SCAN+rVV10 gave the saddles' heights over their two ends within 0.008 eV of this program's on average (1.0% of their mean size), and 0.04 eV at worst."], "outcome": "The top is a saddle that was converged on DFT's forces, with a negative curvature along its mode. DFT relaxations from its two sides gave the structures before and after it. Those could stop at 0.05 eV/Å, so either may be a shelf and no true minimum.", "top_above_the_reactants_eV": {"covered": {"rev-vdW-DF2": 1.25, "r²SCAN+rVV10": 1.41, "optB88-vdW": 1.24, "RPBE": 1.16, "range": "0.25 eV, 20% of their mean size (0.17 eV without RPBE)"}, "clean": {"rev-vdW-DF2": 0.27, "r²SCAN+rVV10": 0.31, "optB88-vdW": 0.26, "RPBE": 0.38}}, "top_above_the_products_eV": {"covered": {"rev-vdW-DF2": 1.35, "r²SCAN+rVV10": 1.42, "optB88-vdW": 1.35, "RPBE": 1.51, "range": "0.16 eV, 11% of their mean size (0.07 eV without RPBE)"}, "clean": {"rev-vdW-DF2": 0.77, "r²SCAN+rVV10": 0.81, "optB88-vdW": 0.76, "RPBE": 0.88}}, "reaction_energy_eV": {"covered": {"rev-vdW-DF2": -0.11, "r²SCAN+rVV10": -0.01, "optB88-vdW": -0.11, "RPBE": -0.35, "range": "0.34 eV, 234% of their mean size (0.10 eV without RPBE)", "signs": "too near zero to tell"}, "clean": {"rev-vdW-DF2": -0.5, "r²SCAN+rVV10": -0.5, "optB88-vdW": -0.49, "RPBE": -0.5}}, "rise_of_the_top_from_the_clean_face_eV": {"rev-vdW-DF2": 3.26, "r²SCAN+rVV10": 3.55, "optB88-vdW": 3.09, "RPBE": 3.39, "range": "0.46 eV, 14% of their mean size (0.46 eV without RPBE)", "signs": "agree"}, "rates": {"about": "By transition-state theory, at kT/h over the highest in free energy of the top and the two sides, with no tunnelling, diffusion or count of equivalent paths. Where two fragments meet, a constant is per site, and is to be multiplied by both coverages. The adsorbate's atoms vibrate harmonically on a rigid slab, with imaginary modes and those under 50 cm⁻¹ raised to that, which understates the entropy of what is loosely bound. They leave out the layer's own vibrations and the entropy of its arrangements.", "°C": [200, 300, 400], "forward": {"rev-vdW-DF2_zero_point_change_to_the_top_eV": -0.04, "rev-vdW-DF2_prefactor_over_the_top_at_300_°C_per_s": "9.9e+12", "log10_rate_constant_per_s": {"rev-vdW-DF2": [0.1, 2.4, 4.0], "r²SCAN+rVV10": [-1.7, 0.9, 2.7], "optB88-vdW": [0.1, 2.4, 4.0], "RPBE": [1.0, 3.1, 4.6], "range": [2.7, 2.2, 1.9], "range_without_RPBE": [1.8, 1.5, 1.3]}}, "backward": {"rev-vdW-DF2_zero_point_change_to_the_top_eV": -0.05, "rev-vdW-DF2_prefactor_over_the_top_at_300_°C_per_s": "1.9e+12", "log10_rate_constant_per_s": {"rev-vdW-DF2": [-1.6, 0.8, 2.5], "r²SCAN+rVV10": [-2.4, 0.2, 2.0], "optB88-vdW": [-1.7, 0.8, 2.5], "RPBE": [-3.3, -0.6, 1.3], "range": [1.7, 1.4, 1.2], "range_without_RPBE": [0.8, 0.6, 0.5]}}}, "in_rev-vdW-DF2": {"apart": {"RuO(CH2CHCHCH2)*": "Ru to 6 Ru; C to 1 Ru (×2); O to 2 Ru", "Ru(CH2CHCHCH2)*": "Ru to 5 Ru", "O*": "O to 2 Ru"}, "along_the_path": {"before": {"eV_against_the_top_on_the_structures_mesh": -0.79, "parting_Ru1–O12_Å": 1.87, "bonded": "Ru to 5 Ru; C to 1 Ru; C to 2 Ru; O to 1 Ru"}, "top": {"eV_against_the_top_on_the_structures_mesh": 0.0, "parting_Ru1–O12_Å": 2.31, "bonded": "Ru to 5 Ru; C to 1 Ru; C to 2 Ru; O to 2 Ru"}, "after": {"eV_against_the_top_on_the_structures_mesh": -0.38, "parting_Ru1–O12_Å": 3.06, "bonded": "Ru to 5 Ru; C to 1 Ru; C to 2 Ru; O to 3 Ru"}}, "at_the_top": {"bonds_to_the_slab_Å": {"Ru1–Ru(s)": [2.52, 2.52, 2.66, 2.82, 2.84], "C7–Ru(s)": [2.45], "C9–Ru(s)": [2.22, 2.54], "O12–Ru(s)": [1.94, 2.13]}, "own_bonds_Å": {"Ru1–C2": 2.15, "Ru1–C5": 2.19, "C2–C5": 1.42, "Ru1–C7": 2.49, "C5–C7": 1.43, "C7–C9": 1.45, "Ru1–O12": 2.31}, "bader_charge_e": -0.49, "bader_charges_e": {"Ru1": 0.42, "C2": -0.14, "C5": -0.08, "C7": -0.1, "C9": -0.2, "O12": -0.81}, "work_function_eV": {"the_layer_alone": 6.38, "with_it": 5.7}, "wavenumbers_cm-1": "158i 60 97 121 127 161 170 216 287 310 379 401 447 511 533 705 726 857 881 913 925 954 1006 1141 1177 1216 1290 1387 1421 1458 2893 3009 3024 3060 3092 3110", "to_the_nearest_spectators_Å": ["O12–O(l) 2.61", "Ru1–O(l) 3.09", "Ru1–O(l) 3.29"], "structure_Å": "Ru1 0.00 0.00 0.62; C2 -0.82 0.04 2.61; H3 -1.88 -0.22 2.71; H4 -0.12 -0.58 3.18; C5 -0.48 1.37 2.26; H6 -1.25 2.12 2.06; C7 0.90 1.75 2.15; H8 1.64 1.07 2.59; C9 1.39 3.07 1.82; H10 2.33 3.35 2.32; H11 0.62 3.86 1.87; O12 1.21 -1.95 0.94; Ru(s) -0.25 1.72 -1.60; Ru(s) 0.03 -1.00 -1.68; Ru(s) -2.22 0.09 -0.83; Ru(s) 1.83 2.05 -0.09; Ru(s) 2.29 -0.74 -0.13; Ru(s) 1.64 4.58 -0.20; Ru(s) 2.52 -3.28 -0.08; O(l) 3.81 -1.88 0.71; O(l) -2.70 1.48 0.52; O(l) 3.19 0.81 0.71"}}, "notes": ["Ru(CH2CHCHCH2)* is bound differently on the clean face (Ru to 5 Ru; C to 2 Ru (×2); C to 1 Ru (×2)), so the two faces' values are of unlike states.", "The two faces' tops are bound in unlike ways, so their difference includes a change of path."], "run_times": ["a search for a fragment's layers with the learned potential PET-MAD (112 atoms): 3,385 s on 16 vCPUs (AMD EPYC).", "anneals by molecular dynamics, and relaxations with a learned potential, and not DFT (92 atoms): 122 s on one shared H100.", "relaxations with a learned potential, and not DFT (92 atoms): 2 s on one shared H100.", "rev-vdW-DF2 relaxation of a slab in our DFT code, 5 runs (92 atoms): 61 to 129 s each on 16 vCPUs (AMD EPYC).", "rev-vdW-DF2 single point on a slab in our DFT code, with a search for lower electronic states, 4 runs (92 to 104 atoms): 26 to 1,300 s each on 16 vCPUs (AMD EPYC, Intel Xeon).", "a search for a fragment's poses with the learned potential PET-MAD (92 atoms): 924 s on 16 vCPUs (AMD EPYC).", "a search for a step's saddles with the learned potential PET-MAD, 3 runs (92 to 104 atoms): 984 to 5,416 s each on 16 vCPUs (AMD EPYC, Intel Xeon).", "a search for a fragment's poses among spectators with the learned potential PET-MAD (104 atoms): 603 s on 16 vCPUs (Intel Xeon).", "rev-vdW-DF2 search for a saddle and its ends in our DFT code, with the learned potential PET-MAD choosing the steps (104 atoms): 1,286 s on 16 vCPUs (AMD EPYC).", "r²SCAN+rVV10 single point on a slab in our DFT code, with a search for lower electronic states, 2 runs (92 to 104 atoms): 290 to 371 s each on 16 vCPUs (AMD EPYC).", "optB88-vdW single point on a slab in our DFT code, with a search for lower electronic states, 2 runs (92 to 104 atoms): 100 to 192 s each on 16 vCPUs (AMD EPYC, Intel Xeon).", "RPBE single point on a slab in our DFT code, with a search for lower electronic states, 2 runs (92 to 104 atoms): 54 to 131 s each on 16 vCPUs (AMD EPYC, Intel Xeon).", "rev-vdW-DF2 force constants of an adsorbate by finite differences in our DFT code, 2 runs (104 atoms): 1,024 to 1,038 s each on 16 vCPUs (AMD EPYC, Intel Xeon)."]}